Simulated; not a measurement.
{"material": "Yb on InGaAs₂(110)", "family": "semiconductors under one contact", "design": {"semiconductor": "InGaAs2", "face": "(110)", "contact": "Yb"}, "name": "Yb on InGaAs₂(110)", "semiconductor": "InGaAs2", "semiconductor_face": "(110)", "contact": "Yb", "contact_structure": "fcc", "contact_space_group": "Fm-3m", "spin": "none, so any magnetic order is left out", "terminating_element": null, "segregated_element": null, "method": "Periodic cells of alternating semiconductor and contact, each with two interfaces and its own orientation of the contact, which takes the strain. The learned potential PET-MAD chose each cell's endings and arrangement. Our DFT code then relaxed all but the semiconductor's middle in r²SCAN (PAW, 480 eV). A barrier joins r²SCAN's Fermi level to the bulk's HSE06 band edges through the electrostatic potential in that middle, with spin–orbit coupling in the valence edge. It and the interface energy are means of the cell's two interfaces. The interface energy is against the bulk semiconductor and the strained contact, whose strain energy is r²SCAN's, at the chemical potentials given, which are in the middle of any range that is left free, and against the pure element for any added atoms. What any stress in that crystal adds to their difference is taken out. The comparison with measurements doesn't test that strain energy. The interface energy with no reservoir has each cell at the potentials that favour it least, of those that the two crystals allow with the difference between the two mixed elements held as given. A relaxation has settled once its forces are under 0.12 eV/Å and the next step promises under 0.03 eV, or once they are under 0.35 eV/Å and two steps have gained under 0.03 eV.", "check_against_measurements": {"summary": "The calculated electron barriers were compared with 84 published values, for cleanly laid metals and a few silicides on 16 semiconductors, and their difference between two semiconductors under one contact was 0.42 eV off (root mean square), or 0.38 eV without two partly finished cases. Diamond, SiC, GaN and ZnO were then set aside, as their barriers had been 0.6 to 1.2 eV off in separate checks of changing the contact, and on the other eleven it was 0.30 eV off, against 0.58 eV for predicting none, with barriers that were 0.16 eV too low on average, and nearly 0.4 eV on ZnS, ZnTe and CdTe. The difference between two contacts on one III–V crystal was worse than predicting none, and so was that between two nitrides or other such compounds on Si or Ge. On Ge, counting a later comparison, six of the seven contacts that were calculated under 0.35 eV measure 0.49 to 0.60. The ordered alloys, InAs, GaSb, AlSb, AlP, BP, BAs, BeTe, CdSe, the polar faces of CdS, compound contacts on any of these but Si and Ge, hole barriers, interface energies and the effect of changing the face are unchecked.", "properties": {"electron barrier": {"bar": "missed, with an error in a change of 0.42 eV, against a bar of 0.40 and 1.50 for predicting no change, once two partly finished cases are counted", "least_change_taken_as_resolved": "0.45 eV"}}, "failed": {"a barrier's change between two contacts on one III–V crystal": "an error in a change of 0.22 eV, against a bar of 0.40 and 0.17 for predicting no change", "a barrier's change between two nitrides or other such compounds on Si or Ge": "an error in a change of 0.36 eV, against a bar of 0.40 and 0.26 for predicting no change"}}, "notes": ["arsenic's chemical potential is against its layers as r²SCAN relaxed them, which lie much further apart than in grey arsenic", "every interface is clean and at 0 K; the search lets the outer 3 to 4 Å of each crystal mix, which for a reactive metal can take up most or all of the contact, as that may be only 11 Å thick", "the search is short and can miss the lowest arrangement, and the barriers have no image lowering or band bending", "the k-mesh is shifted to leave out the zone's centre, so states at a band's very edge aren't sampled; a negative barrier means that the Fermi level lies in the band, and its size is rough", "VASP supplied the band edges' small steps from the k-mesh to the true extrema, and the spin–orbit shift", "the two mixed elements' chemical potentials differ as the energies of formation of InAs and GaAs do, or as nearly as the contact allows", "InGaAs₂ is an ordered crystal, which stands for the alloy with equal parts"], "caution": "Some of these results are doubtful; see the notes after them.", "electron_barrier_eV": 0.03, "hole_barrier_eV": 0.49, "hse06_band_gap_eV": 0.52, "interface_energy_J_per_m2": -3.01, "interface_energy_with_no_reservoir_J_per_m2": -2.89, "values_are": "means over the cells", "cells_without_a_result": 0, "barrier_standard_error_eV": 0.14, "barrier_standard_error_is": "from the 0.14 eV by which such a contact's cells usually scatter", "chemical_potentials_against_the_elements_eV": {"In": -0.36, "Ga": -0.49, "As": -0.36, "Yb": 0.0}, "cells": [{"contact_face": "(110)", "contact_strains_percent": [-1.4, -2.2], "area_angstrom2": 73.8, "formula": "As41Ga19In19Yb30", "electron_barrier_eV": 0.03, "hole_barrier_eV": 0.49, "interface_energy_J_per_m2": -3.01, "k_mesh": [4, 4, 1], "largest_force_eV_per_angstrom": 0.082, "relaxation_settled": true, "thickest_mixed_layer_angstrom": 7.7, "contact_atoms": 30, "contact_atoms_over_3.6_angstrom_from_the_semiconductors": 1, "structure_from_the_learned_potential": {"lattice_angstrom": [[4.154, 5.92, 0.0], [-8.308, 5.92, 0.0], [-1.628, 2.721, 41.668]], "species": ["In", "As", "As", "As", "Yb", "Yb", "Yb", "Yb", "Yb", "As", "As", "Ga", "Yb", "Yb", "As", "Ga", "Ga", "Yb", "In", "As", "As", "In", "As", "In", "Ga", "As", "Ga", "Ga", "As", "As", "As", "In", "As", "In", "As", "In", "Ga", "As", "Ga", "As", "Ga", "As", "As", "In", "As", "In", "As", "In", "Ga", "As", "Ga", "As", "Ga", "As", "As", "In", "As", "In", "As", "In", "Ga", "As", "Ga", "As", "Ga", "As", "As", "As", "As", "In", "In", "In", "Ga", "Ga", "As", "Yb", "As", "Ga", "As", "As", "In", "Yb", "Yb", "Yb", "As", "Yb", "In", "In", "As", "Yb", "Yb", "As", "Yb", "Yb", "Ga", "Yb", "As", "Yb", "Yb", "Yb", "Yb", "Yb", "Yb", "Yb", "Yb", "Yb", "Yb", "Yb", "Yb"], "cartesian_positions_angstrom": [[-0.312, 4.875, -17.311], [-4.686, 7.463, -17.06], [3.503, 6.295, -15.558], [-0.295, 8.947, -15.415], [-6.273, 5.266, -15.294], [-1.526, 3.17, -14.868], [-5.799, 9.196, -14.79], [-2.746, 7.014, -14.67], [0.738, 6.296, -14.475], [-3.525, 9.288, -12.913], [0.347, 3.88, -12.869], [-4.974, 6.914, -12.621], [0.111, 0.662, -12.386], [-4.605, 3.726, -12.238], [1.541, 7.513, -11.81], [-2.699, 7.104, -11.429], [-0.384, 5.893, -11.366], [2.352, 3.598, -10.787], [-5.772, 6.374, -10.022], [-3.903, 10.967, -9.445], [-0.009, 4.565, -9.321], [-2.037, 2.894, -9.494], [-4.296, 4.324, -9.168], [-2.385, 8.744, -9.299], [-0.052, 5.911, -7.28], [-6.182, 7.43, -7.459], [-4.239, 5.9, -7.175], [-4.101, 11.952, -7.213], [2.044, 7.3, -7.316], [-2.162, 7.219, -7.206], [-4.154, 4.557, -5.193], [-2.077, 8.88, -5.193], [-4.154, 10.478, -5.193], [-6.231, 8.88, -5.193], [0.0, 4.557, -5.193], [-2.077, 2.96, -5.193], [-4.154, 5.92, -3.116], [-2.077, 7.283, -3.116], [-8.308, 5.92, -3.116], [-6.231, 7.283, -3.116], [0.0, 5.92, -3.116], [2.077, 7.283, -3.116], [-4.154, 4.557, -1.038], [-2.077, 8.88, -1.038], [-4.154, 10.478, -1.038], [-6.231, 8.88, -1.038], [0.0, 4.557, -1.038], [-2.077, 2.96, -1.038], [-4.154, 5.92, 1.038], [-2.077, 7.283, 1.038], [-8.308, 5.92, 1.038], [-6.231, 7.283, 1.038], [0.0, 5.92, 1.038], [2.077, 7.283, 1.038], [-4.154, 4.557, 3.116], [-2.077, 8.88, 3.116], [-4.154, 10.478, 3.116], [-6.231, 8.88, 3.116], [0.0, 4.557, 3.116], [-2.077, 2.96, 3.116], [-4.154, 5.92, 5.193], [-2.077, 7.283, 5.193], [-8.308, 5.92, 5.193], [-6.231, 7.283, 5.193], [0.0, 5.92, 5.193], [2.077, 7.283, 5.193], [-4.105, 10.449, 7.13], [-0.046, 4.513, 7.166], [-4.155, 4.525, 7.309], [-6.203, 8.901, 7.252], [-2.083, 8.819, 7.327], [-2.109, 2.852, 7.389], [-0.048, 5.936, 9.118], [-3.896, 5.637, 9.488], [-2.098, 7.391, 9.651], [-4.52, 10.874, 9.866], [1.918, 7.354, 9.73], [-6.705, 8.261, 9.778], [-6.014, 6.19, 10.816], [0.1, 4.038, 10.934], [-2.726, 3.863, 11.214], [-0.163, 6.895, 12.089], [-3.813, 7.605, 12.196], [-0.507, 1.449, 12.457], [-4.504, 10.373, 12.726], [-5.77, 4.652, 13.448], [1.231, 4.096, 13.447], [-2.749, 3.298, 14.223], [-1.83, 7.747, 14.486], [-4.408, 9.684, 15.557], [0.659, 6.23, 15.75], [-6.268, 5.792, 16.355], [-3.267, 5.909, 16.281], [0.345, 2.276, 16.092], [-2.39, 3.098, 16.904], [-1.245, 8.92, 17.308], [1.946, 4.396, 17.857], [-5.258, 7.684, 18.868], [-0.842, 4.508, 19.145], [-3.624, 11.023, 18.955], [1.459, 7.293, 19.37], [-4.267, 4.637, 21.108], [0.233, 1.618, 21.691], [-2.174, 7.638, 21.079], [2.246, 4.478, 21.596], [1.093, 7.545, 23.557], [-3.047, 10.467, 23.75], [-1.081, 4.607, 23.677], [-5.041, 7.409, 23.872]]}, "structure_relaxed_in_r2scan": {"lattice_angstrom": [[4.154, 5.92, 0.0], [-8.308, 5.92, 0.0], [-1.767, 2.417, 40.087]], "species": ["In", "As", "As", "As", "Yb", "Yb", "Yb", "Yb", "Yb", "As", "As", "Ga", "Yb", "Yb", "As", "Ga", "Ga", "Yb", "In", "As", "As", "In", "As", "In", "Ga", "As", "Ga", "Ga", "As", "As", "As", "In", "As", "In", "As", "In", "Ga", "As", "Ga", "As", "Ga", "As", "As", "In", "As", "In", "As", "In", "Ga", "As", "Ga", "As", "Ga", "As", "As", "In", "As", "In", "As", "In", "Ga", "As", "Ga", "As", "Ga", "As", "As", "As", "As", "In", "In", "In", "Ga", "Ga", "As", "Yb", "As", "Ga", "As", "As", "In", "Yb", "Yb", "Yb", "As", "Yb", "In", "In", "As", "Yb", "Yb", "As", "Yb", "Yb", "Ga", "Yb", "As", "Yb", "Yb", "Yb", "Yb", "Yb", "Yb", "Yb", "Yb", "Yb", "Yb", "Yb", "Yb"], "cartesian_positions_angstrom": [[-0.453, 4.89, -16.803], [-4.868, 7.155, -16.615], [3.547, 6.281, -15.253], [-0.274, 8.888, -15.189], [-6.272, 5.158, -14.943], [-1.568, 3.094, -14.435], [-5.644, 9.249, -14.651], [-2.713, 7.051, -14.521], [0.782, 6.25, -14.256], [-3.466, 9.345, -12.87], [0.568, 3.788, -12.795], [-5.019, 6.832, -12.589], [0.132, 0.59, -12.255], [-4.717, 3.515, -12.09], [1.654, 7.615, -11.824], [-2.71, 7.134, -11.456], [-0.341, 5.928, -11.437], [2.405, 3.477, -10.657], [-5.777, 6.334, -10.024], [-3.927, 10.94, -9.475], [0.062, 4.619, -9.377], [-1.988, 2.964, -9.472], [-4.298, 4.293, -9.171], [-2.386, 8.695, -9.293], [-0.031, 5.917, -7.29], [-6.191, 7.434, -7.454], [-4.253, 5.892, -7.183], [-4.102, 11.94, -7.234], [2.06, 7.313, -7.323], [-2.162, 7.199, -7.191], [-4.154, 4.557, -5.193], [-2.077, 8.88, -5.193], [-4.154, 10.478, -5.193], [-6.231, 8.88, -5.193], [0.0, 4.557, -5.193], [-2.077, 2.96, -5.193], [-4.154, 5.92, -3.116], [-2.077, 7.283, -3.116], [-8.308, 5.92, -3.116], [-6.231, 7.283, -3.116], [0.0, 5.92, -3.116], [2.077, 7.283, -3.116], [-4.154, 4.557, -1.038], [-2.077, 8.88, -1.038], [-4.154, 10.478, -1.038], [-6.231, 8.88, -1.038], [0.0, 4.557, -1.038], [-2.077, 2.96, -1.038], [-4.154, 5.92, 1.038], [-2.077, 7.283, 1.038], [-8.308, 5.92, 1.038], [-6.231, 7.283, 1.038], [0.0, 5.92, 1.038], [2.077, 7.283, 1.038], [-4.154, 4.557, 3.116], [-2.077, 8.88, 3.116], [-4.154, 10.478, 3.116], [-6.231, 8.88, 3.116], [0.0, 4.557, 3.116], [-2.077, 2.96, 3.116], [-4.154, 5.92, 5.193], [-2.077, 7.283, 5.193], [-8.308, 5.92, 5.193], [-6.231, 7.283, 5.193], [0.0, 5.92, 5.193], [2.077, 7.283, 5.193], [-4.153, 10.469, 7.156], [-0.035, 4.514, 7.191], [-4.176, 4.552, 7.308], [-6.21, 8.835, 7.343], [-2.114, 8.845, 7.341], [-2.125, 2.871, 7.393], [-0.04, 5.917, 9.166], [-3.898, 5.608, 9.548], [-2.091, 7.388, 9.674], [-4.352, 11.029, 9.867], [1.958, 7.328, 9.71], [-6.263, 8.538, 10.0], [-5.974, 6.248, 10.913], [0.094, 4.096, 10.966], [-2.719, 3.796, 11.151], [-0.2, 6.891, 12.042], [-3.882, 7.891, 12.021], [-0.461, 1.586, 12.272], [-4.422, 10.609, 12.716], [-5.765, 4.743, 13.44], [1.276, 4.174, 13.438], [-2.803, 3.257, 14.061], [-2.027, 7.786, 14.31], [-4.363, 9.694, 15.406], [0.434, 6.209, 15.639], [-6.232, 5.819, 16.275], [-3.258, 6.024, 16.273], [0.418, 2.305, 15.964], [-2.311, 3.195, 16.62], [-1.158, 9.007, 16.822], [2.004, 4.492, 17.559], [-5.476, 7.726, 18.573], [-0.714, 4.378, 18.743], [-3.562, 10.893, 18.675], [1.586, 7.237, 18.787], [-4.16, 4.529, 20.062], [0.082, 1.604, 21.188], [-2.125, 7.484, 20.089], [2.055, 4.469, 20.804], [0.761, 7.565, 22.351], [-3.106, 10.159, 22.424], [-1.187, 4.455, 22.654], [-5.177, 7.132, 22.664]]}}], "notes_on_the_results": {"notes": ["in cell 1 the two interfaces together are rich in the semiconductor's anions, as the search could choose among a face's endings and add atoms; a real contact with fewer to draw on could have another barrier", "Yb's 4f shell is in the valence; the metal's lattice, and so the strain energy that the interface energy rests on, depends on how that shell is treated", "a thin film of so reactive a metal may not keep the strain whose energy is taken out of the interface energy, and that strain energy is worth about 0.01 J/m², or under 1% of the interface energy", "in the cell part of the thin contact has sheared or left its crystal's sites, and the interface energy includes what that gained", "at electron barriers under 0.17 eV the Fermi level is inside r²SCAN's own conduction band, whose electrons may hold the barrier up", "in its cell the two crystals have mixed, so the interface isn't abrupt: the barrier there is that of the mixed layer found, and not of the contact's own crystal and face, and the interface energy includes the heat of that reaction, as far as this thin cell and short search let it go", "the search could add or remove atoms at the chemical potentials given, as if from a reservoir, and the interface energy includes what that gained; had the two crystals been their only source, with pure elements left over or the alloy's proportions shifted, the same cells would give −2.89 J/m², or less if those elements reacted in turn", "the learned potential has this contact's own cell up to 9% from r²SCAN's, so its choice of cells is less sure", "the calculated gap is 0.2 to 0.4 eV narrower than the measured one"]}, "run_times": ["structure search with the learned potential PET-MAD (109 atoms): 508 s on 16 vCPUs (AMD EPYC).", "r²SCAN relaxation in our DFT code (109 atoms): 3,497 s on 16 vCPUs (AMD EPYC).", "r²SCAN single point in our DFT code (109 atoms): 2,348 s on 16 vCPUs (AMD EPYC).", "r²SCAN relaxation of the bulk contact, strained and unstrained, in our DFT code (1 atoms): 40 s on 4 vCPUs (Intel Xeon)."]}